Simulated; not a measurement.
{"formula": "NiPt2Se6", "space_group": "C2/m", "property": "lattice thermal conductivity", "of": {"temperature_K": 600}, "method": {"name": "the phonons' Boltzmann equation with three-phonon, four-phonon and isotope scattering but none by electrons, and wave-like tunnelling between branches, on forces from r²SCAN+rVV10", "program": "The DFT code, phono3py 4.13 and FourPhonon 1.3, with our own scripts for the force constants", "known_error": "In our test on six metals, against the lattice's part in published calculations that have the electrons' scattering, three came within 15% and three were about 2 to 4 times too high, and four carbides and nitrides that we checked for their high values were 4 to 9 times too high."}, "notes": ["Ni and Pt are ordered here on sites with like surroundings, over which a real sample may mix them at random. The conductivity is the ordered model's. Scattering by disorder is left out, so the disordered alloy's may be several times lower, above all where it mixes unlike masses.", "The conductivity is a mean over directions, for the perfect lattice as it is at 0 K, whether or not that survives to this temperature.", "The force constants were fitted to the forces in 158 randomly displaced supercells, without the long-range forces of Born charges, which need a gap.", "Across weak bonds the value is the least sure: in three layered crystals, other random supercells moved it by 11 to 24%, and the ratio of the best direction to the worst by up to 37%.", "The strongest bonds set the cubic forces' share, which says little of a loosely held atom.", "The carriers' medians are weighted by the heat that each mode carries, and that of the free path needn't be the product of the other two. These medians follow whichever modes still carry the heat, so more scattering can raise them.", "The carriers' speed along a direction is only its part that way, and the figures that name no direction are of the mean.", "Branches are counted from the lowest at each wavevector.", "The phonons' mesh has 1,190 wavevectors, and a listed mode's share of the heat is that of all its equivalent wavevectors together. The modes nearest Γ also stand for the longer waves that the mesh misses, so their shares, and those of the lowest frequencies, depend on the mesh.", "Tunnelling between branches is in the conductivity, and is left out of the shares of the heat and of the medians.", "The grains' walls are taken to scatter every phonon. The values by axis within one grain include tunnelling.", "An element's sites are numbered in the order in which the structure lists them.", "The heat capacity and the diffusivity too are the vibrations' alone.", "The supercells' electrons are smeared by 0.2 eV, which weakens any anomaly that comes from the Fermi surface.", "Wavevectors q are in the reciprocal axes of the conventional cell.", "The values leave out spin–orbit coupling."], "caution": "The crystal's structure or ground state is in some doubt; see the notes after the results.", "structure": {"cell": {"a": 11.581, "b": 3.628, "c": 10.14, "beta": 113.79}, "sites": [["Ni", "2a", 0, 0, 0], ["Pt", "4i", 0.3363, 0, 0.6705], ["Se", "4i", 0.0031, 0, 0.237], ["Se", "4i", 0.3259, 0, 0.4181], ["Se", "4i", 0.3514, 0, 0.923]], "relaxed_in": "r²SCAN+rVV10", "starting_structure": "a calculated one from the Alexandria database"}, "values": {"conductivity_W_per_m_K": 13, "conductivity_by_axis_W_per_m_K": {"a": 1.1, "b": 21, "c": 11}, "principal_conductivities_W_per_m_K": [0.61, 16, 21], "isotopically_pure_conductivity_W_per_m_K": 13, "conductivity_in_100_nm_grains_W_per_m_K": 7.1, "conductivity_by_axis_within_one_100_nm_grain_W_per_m_K": {"a": 0.65, "b": 12, "c": 6.0}, "frequency_below_which_heat_is_carried_in_100_nm_grains_cm-1": {"50%": 64, "90%": 110}, "percent_of_heat_by_the_lowest_three_branches_in_100_nm_grains": 52, "lattice_thermal_diffusivity_mm2_per_s": 6.7, "isochoric_heat_capacity_MJ_per_m3_K": 1.88, "heat_carriers": {"median_free_path_nm": 57, "median_speed_km_per_s": 2.4, "median_lifetime_ps": 20, "percent_of_heat_capacity_that_carries_half_the_heat": 2.6}, "heat_carriers_along_the_best_direction": {"median_speed_km_per_s": 2.1, "median_lifetime_ps": 18, "percent_of_heat_capacity_that_carries_half_the_heat": 2.1}, "heat_carriers_along_the_worst_direction": {"median_speed_km_per_s": 0.91, "median_lifetime_ps": 28, "percent_of_heat_capacity_that_carries_half_the_heat": 0.23}, "frequency_below_which_heat_is_carried_cm-1": {"50%": 51, "90%": 101}, "percent_of_heat_by_frequency_cm-1": {"0 to 20": 12, "20 to 40": 24, "40 to 60": 24, "60 to 80": 17, "80 to 100": 12, "100 to 120": 6, "over 120": 4}, "percent_of_heat_by_branch": {"1": 12, "2": 24, "3": 28, "4": 12, "5": 9, "6": 6, "7 to 27": 9}, "modes_that_carry_the_most_heat": [{"branch": 3, "at": "q = (0, 0, 1/7)", "equivalent_wavevectors": 2, "frequency_cm-1": 22, "speed_km_per_s": 4.2, "lifetime_ps": 220, "percent_of_heat": 2.2}, {"branch": 3, "at": "q = (1/5, 0, 0)", "equivalent_wavevectors": 2, "frequency_cm-1": 16, "speed_km_per_s": 4.0, "lifetime_ps": 170, "percent_of_heat": 1.8}, {"branch": 3, "at": "q = (1/5, 1/17, −1/7)", "equivalent_wavevectors": 4, "frequency_cm-1": 24, "speed_km_per_s": 3.9, "lifetime_ps": 110, "percent_of_heat": 1.7}, {"branch": 3, "at": "q = (0, 1/17, 0)", "equivalent_wavevectors": 2, "frequency_cm-1": 22, "speed_km_per_s": 4.0, "lifetime_ps": 160, "percent_of_heat": 1.6}, {"branch": 3, "at": "q = (1/5, 1/17, 0)", "equivalent_wavevectors": 4, "frequency_cm-1": 27, "speed_km_per_s": 4.0, "lifetime_ps": 86, "percent_of_heat": 1.5}, {"branch": 2, "at": "q = (0, 1/17, 1/7)", "equivalent_wavevectors": 4, "frequency_cm-1": 18, "speed_km_per_s": 2.4, "lifetime_ps": 240, "percent_of_heat": 1.4}, {"branch": 3, "at": "q = (0, 1/17, 1/7)", "equivalent_wavevectors": 4, "frequency_cm-1": 31, "speed_km_per_s": 4.1, "lifetime_ps": 78, "percent_of_heat": 1.4}, {"branch": 2, "at": "q = (1/5, 0, −1/7)", "equivalent_wavevectors": 2, "frequency_cm-1": 8, "speed_km_per_s": 3.0, "lifetime_ps": 180, "percent_of_heat": 1.0}], "heat_capacity_weighted_anharmonic_linewidth_percent_of_frequency": 1.4, "cubic_forces_at_classical_thermal_displacements_percent_of_harmonic": 22, "four_phonon_percent_of_heat_carrying_phonons_scattering": 11, "tunnelling_percent_of_conductivity": 1}, "ground_state": {"method": "r²SCAN+rVV10", "program": "dft", "energy_above_hull_meV_per_atom": 30, "magnetic_order": "none"}, "notes_on_the_results": {"notes": ["The direction of the lowest principal value lies 10° from a.", "In r²SCAN+rVV10 the crystal has no gap, or one of under 0.1 eV. Heat that electrons carry, which is most of a good metal's, is left out, and so is their scattering of phonons. In our test, InAs, InSb and black phosphorus, whose calculated gaps are under 0.1 eV, came within 13% of their measured conductivities. Cu, TiC and θ-TaN came within 15% of the lattice's part in published calculations that have that scattering, but W was 4 times as high. Al was about 2 to 3.5 times as high as published even without it. TiN, HfN, TaC and NbC, which were checked for their high values, were 4 to 9 times as high as published lattice parts.", "The conductivity would be 19% higher without four-phonon scattering, and 15% lower in the relaxation-time approximation.", "Our own correction for the longest sound waves, which phono3py's mesh samples poorly, gives 7% of the conductivity.", "By the fitted force constants, the lowest optical mode at Γ is 61 cm⁻¹, moving the atoms mostly along a, with 55% of its kinetic energy on Pt and 45% on Se (21% on Se1 and 15% on Se2); and the lowest mode of the waves that double the cell, at q = (1, 0, 1/2), is 15 cm⁻¹, moving the atoms mostly along b, with 51% of its kinetic energy on Se (18% on Se2 and 17% on Se1) and 43% on Pt. Under 40 cm⁻¹ the fit can be off by tens of cm⁻¹, and can hide a weak instability. A mode can be low because its atoms are heavy, so these shares needn't show which atom is held most loosely.", "A separate calculation of its harmonic spectrum, by frozen waves, found no imaginary mode at its own wavevectors.", "The remaining notes are on the crystal's structure and ground state.", "The ground state's bands, in r²SCAN+rVV10, touch or overlap only slightly, and that functional can close a real gap.", "Spin–orbit coupling takes the ground state's density of states at the Fermi level from 0.11 to 0.14 per eV per atom."]}, "run_times": {"this_property": ["Drawing of randomly displaced supercells: 1 s on 4 vCPUs (Intel Xeon).", "r²SCAN+rVV10 single point, 162 runs: from 15 s (27 atoms, 3×3×3 k-mesh) to 83 s (45 atoms, 48 k-points) on 16 vCPUs, summing to 91 min.", "phono3py and FourPhonon, phonon Boltzmann transport with three-phonon scattering and randomly sampled four-phonon processes, after a fit of force constants to given forces (9 atoms, 1,190 three-phonon q-points): 6.2 min on 16 vCPUs (AMD EPYC).", "Together these used 26 vCPU-hours."]}}